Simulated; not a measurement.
{"formula": "Na3Ag(CO3)2", "space_group": "C2/m", "property": "Bader charges", "method": {"name": "r²SCAN, with Bader's analysis of the density", "program": "our DFT code", "known_error": "In our tests on over 100 crystals, our DFT code's and VASP's mean charges of an element differed by 0.01 e in the median, and by about 0.3 e at most, in perchlorates, where our DFT code's match a calculation with all the electrons."}, "notes": ["A Bader charge is not an oxidation state: in a salt it's usually smaller, and in an alloy it also counts how the atoms share the space.", "Our own script averages the atoms' charges, and gives any maximum of the density on a bond between two like atoms of a non-metal or metalloid to those atoms.", "The remaining notes are on the crystal's structure and ground state.", "r²SCAN puts Cu's and Ag's filled d levels too high, so such a compound's gap is typically 0.8 to 1.5 eV too narrow, and can close."], "structure": {"cell": {"a": 9.034, "b": 5.29, "c": 6.153, "beta": 106.85}, "sites": [["Na", "2a", 0, 0, 0], ["Na", "4i", 0.3307, 0, 0.7555], ["Ag", "2c", 0, 0, 0.5], ["C", "4i", 0.3463, 0, 0.2399], ["O", "4i", 0.2319, 0, 0.3236], ["O", "8j", 0.0951, 0.2906, 0.8053]], "relaxed_in": "r²SCAN", "starting_structure": "a calculated one, made by putting other elements into a structure from the Materials Project or the Crystallography Open Database and relaxing it with the learned potential PET-OMat"}, "values": {"mean_charges_e": {"Na": 0.9, "Ag": 0.7, "C": 2.33, "O": -1.34}, "mean_basin_volumes_Å3": {"Na": 8.4, "Ag": 18.2, "C": 3.3, "O": 15.1}}, "ground_state": {"method": "r²SCAN", "program": "our DFT code", "energy_above_hull_meV_per_atom": 49, "magnetic_order": "none"}, "run_times": {"this_property": ["Our DFT code, r²SCAN single point with Bader charges (12 atoms, 288 k-points): 27 s on 4 vCPUs (Intel Xeon)."]}}